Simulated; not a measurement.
{"title": "Diffusion of Au through IrSi, by Si vacancies", "series": ["Au in silicides, on a non-metal's site", "Guests in IrSi, on the Si site"], "method": "Plane-wave PAW DFT in our DFT code, in a neutral periodic cell of the ideal crystal, of fixed size, at 0 K, with no zero-point energy or spin–orbit coupling. The learned potential PET-OMat-S 1.0 proposed starting structures, and gives none of the values. r²SCAN relaxed them with quicker settings: a 2×2×2 k-mesh, a smearing of 0.2 eV, coarser grids, larger cores for a host's late metals, and plane waves that fade out around 390 eV. r²SCAN's energies are single points at those structures, on a 6×6×5 mesh (interpolated from a coarser one) with that cutoff at 570 eV and a search for lower electronic and magnetic states, and are extrapolated from a smearing of 0.1 eV to none. PBEsol, RPBE and optB86b-vdW gave single points on the coarse mesh, with spin only where r²SCAN has moments and with those structures stretched to each one's own lattice, and take r²SCAN's correction for the mesh.", "search": "The potential found 28 forms and tried 78 paths between them. r²SCAN then made 19 relaxations, screened the saddles that could matter by single points, and made 12 climbing-image elastic bands, from bent starts. No saddle's vibrations were calculated. The search allows one vacancy, within 4.9 Å of the guest, and at most one host atom on a wrong site, so it leaves out clusters of vacancies. This is diffusion through the perfect lattice, while in a real film grain boundaries are often much faster.", "definitions": "The migration barrier is the highest saddle of the lowest path found on which the guest can travel without end, over the defect's lowest form. The pair has to travel as a whole, so the vacancy must also get round the guest, or leave it and come back. A binding energy is positive where the two attract. The activation energies are the highest saddle over the lone guest on its site, with and without the cost of making the vacancy, and hold at low temperature while few guests are paired. But where a vacancy costs less than the binding energy, most guests on these sites are paired in equilibrium, so the one with equilibrium vacancies counts from the pair, and equals the migration barrier. Clusters aren't allowed for. A guest that prefers another sort of site has to pay that difference too. A removed host atom goes to a reservoir at either of two limits. Each is where the host meets that pure element (face-centred cubic Ir; diamond-cubic Si) or, if that comes first, where the other element's vacancies cost nothing. Each method has its own limits, which are named as in r²SCAN. These are outer bounds, which ignore antisites, the host's other compounds and any that the guest would form. A relaxation volume is by how much the defect would swell the crystal at a fixed shape (which the bulk modulus also assumes), and directions are on the conventional cell's three axes.", "known_errors": "Against measurements, the main method's activation energies with equilibrium vacancies, taken at a pure element's chemical potential or midway between the two and not at these records' narrower limits, were 51% off on average (2.25 eV, and at worst 101% too high, for Mo in MoSi₂) for 10 cases in TiC, ZrC, NbC, NiAl, MoSi₂, TiSi₂, CoSi₂ and TiN, and 9 were too high. That misses our mark for the values. The other functionals erred alike. The cell's size and the search's limits explain a part. The rest, which wasn't tested, is probably that real samples are off stoichiometry, and diffuse by clusters of defects or along boundaries. So diffusion in a real film may be many decades faster. The barrier wasn't checked apart from the other terms. In tests, a final mesh 1.6 times as dense moved 9 barriers by 0.01 eV on average (0.4% of their size, and 0.03 eV at most), and 21 vacancies' formation energies by 0.03 eV on average (1.4% of their size, and 0.13 eV at most). Cells of twice the size moved 14 barriers by 0.09 eV on average (3.0% of their size, and 0.39 eV at most), and 12 vacancies' formation energies by 0.07 eV on average (2.3% of their size, and 0.29 eV at most). VASP in our DFT code's place moved 7 barriers by 0.01 eV on average (0.3% of their size, and 0.02 eV at most), and 4 vacancies' formation energies by 0.01 eV on average (0.3% of their size, and 0.02 eV at most). The search can miss a lower path or form. Of 53 routes that a test searched again, twice as hard and with other potentials, 4 ended with a saddle or a resting form over 0.1 eV lower, and 2 with one that much higher, by up to 23% of the barrier. Binding energies are less sure in proportion. The denser mesh moved 7 of them by 0.03 eV on average (9% of their size, and 0.06 eV at most), and the larger cells moved 10 by 0.04 eV (10%, and 0.14 eV at most).", "host": {"name": "IrSi", "structure": "MnP type", "space_group": "Pnma (62)", "r²SCAN lattice constants, Å": [5.54, 3.259, 6.265], "r²SCAN bulk modulus, GPa": 242, "supercell": "96 sites, at least 11.61 Å from their images", "formation energy, eV per atom": {"r²SCAN": -0.73, "PBEsol": -0.73, "RPBE": -0.66, "optB86b-vdW": -0.65}, "r²SCAN mean Bader charges, e": {"Ir": -1.32, "Si": 1.32}, "r²SCAN chemical potentials, in eV from the pure elements'": {"Ir-rich": {"Ir": 0.0, "Si": -1.46}, "Si-rich": {"Ir": -1.46, "Si": 0.0}}}, "values": {"migration barrier, eV": {"r²SCAN": 1.07, "PBEsol": 1.03, "RPBE": 1.0, "optB86b-vdW": 1.03}, "vacancy's formation energy, eV": {"against pure Si": {"PBEsol": 3.62, "RPBE": 3.24, "optB86b-vdW": 3.47}, "Ir-rich": {"PBEsol": 2.17, "RPBE": 1.91, "optB86b-vdW": 2.17}, "Si-rich": {"PBEsol": 3.62, "RPBE": 3.24, "optB86b-vdW": 3.47}}, "activation energy with equilibrium vacancies, eV": {"Ir-rich": {"PBEsol": 2.76, "RPBE": 2.33, "optB86b-vdW": 2.67}, "Si-rich": {"r²SCAN": 3.97, "PBEsol": 4.22, "RPBE": 3.65, "optB86b-vdW": 3.96}}, "binding energy of the lowest pair, eV": {"r²SCAN": 0.62, "PBEsol": 0.43, "RPBE": 0.58, "optB86b-vdW": 0.53}, "activation energy at a fixed concentration of vacancies, eV": {"r²SCAN": 0.46, "PBEsol": 0.59, "RPBE": 0.42, "optB86b-vdW": 0.5}, "r²SCAN binding energy of a pair 4.87 Å apart, partly with the quicker settings, eV": 0.12, "the path's highest hop that moves the guest": {"in which": "the guest moves 2.46 Å", "its top over the lowest pair, eV": {"r²SCAN": 0.35, "PBEsol": 0.3, "RPBE": 0.27, "optB86b-vdW": 0.29}}, "directions": "That barrier is for travel along [0 1 0] or any equivalent. A vacancy that goes further than 4.9 Å from the guest wasn't tried, and might open more directions at that barrier.", "migration barrier in all three dimensions (an upper bound), eV": {"r²SCAN": 2.17, "PBEsol": 2.25, "RPBE": 1.96, "optB86b-vdW": 2.01}}, "rates": {"about": "Each is log₁₀ of a rate in s⁻¹, as ν exp(−E/kT) with that functional's energy. ν is 8.5 THz, the frequency in a sine-shaped well of the limiting hop's r²SCAN height, length and mass. That leaves out the entropy and the number of equivalent hops, which can add two or more decades, and an error of 0.1 eV is 0.75 decades at 400 °C.", "one pair's passages over the highest saddle": {"100 °C": {"r²SCAN": -1.6, "PBEsol": -1.0, "RPBE": -0.6, "optB86b-vdW": -0.9}, "400 °C": {"r²SCAN": 4.9, "PBEsol": 5.2, "RPBE": 5.4, "optB86b-vdW": 5.2}, "800 °C": {"r²SCAN": 7.9, "PBEsol": 8.1, "RPBE": 8.2, "optB86b-vdW": 8.1}}}, "the lowest form, in r²SCAN": {"form": "The guest is on a site of Si, 0.14 Å from its centre. Empty site: Si (2.6 Å from the guest).", "guest's nearest atoms' distances, Å": {"Si": [2.59, 3.03, 3.35], "Ir": [2.63, 2.66, 2.69, 2.69, 2.71, 2.83]}, "guest's Bader charge, e": -0.27, "guest's Bader volume, Å³": 18.7, "guest's moment, μB": 0.0, "relaxation volume, Å³": 3.1, "atoms around the guest (x y z from it, Å)": "Si -1.90 1.59 -0.75; Ir -0.95 -1.78 1.69; Ir 1.91 0.11 -1.85; Ir -0.90 0.21 -2.53; Ir -1.01 1.94 1.57; Ir 1.83 -1.74 1.00; Ir 1.83 1.93 0.95; Si 0.03 -3.03 -0.08; Si 0.10 3.34 -0.05; Si -2.55 0.07 2.30"}, "the highest saddle, in r²SCAN": {"on a hop in which": "an atom of Si moves 1.59 Å", "that atom's nearest atoms' distances, Å": {"Ir": [2.32, 2.39, 2.46, 2.55, 2.79], "Au": [2.33], "Si": [2.8]}, "guest's nearest atoms' distances, Å": {"Si": [2.33], "Ir": [2.6, 2.64, 2.67, 2.7, 2.73, 2.76]}, "guest's Bader charge, e": -0.48, "guest's Bader volume, Å³": 18.2, "guest's moment, μB": 0.0, "relaxation volume, Å³": 5.7}, "path": {"about": "Energies here are r²SCAN's with the quicker settings, over form A, which is the lowest with the final ones. These hops can be repeated without end, and each round advances the guest by 1.63 Å along [0 1 0] on average.", "forms": {"A": {"energy, eV": 0.0, "form": "The guest is on a site of Si, 0.14 Å from its centre. Empty site: Si (2.6 Å from the guest)."}, "B": {"energy, eV": 0.99, "form": "The guest is on a site of Si, 0.18 Å from its centre. Empty or shared sites: Si (2.8 Å from the guest), Si (2.8 Å from the guest). An atom of Si lies off the sites, 2.32 Å from the guest."}}, "hops": [{"from": "A", "to": "B", "in which": "an atom of Si moves 1.59 Å", "top, eV": 1.05}, {"from": "B", "to": "A", "in which": "an atom of Si moves 1.59 Å", "top, eV": 1.05}, {"from": "A", "to": "A", "in which": "the guest moves 2.46 Å", "top, eV": 0.37}]}, "run_times": ["r²SCAN relaxation of the perfect supercell, in our DFT code (96 atoms): 40 s on 16 vCPUs (AMD EPYC).", "r²SCAN single points at the full cutoff, on the fine mesh with a search for lower electronic states, and on the coarse mesh, in our DFT code, 9 runs (95 to 96 atoms): 33 to 41 s each on one H100.", "single points in PBEsol, RPBE, optB86b-vdW, in our DFT code, 4 runs (95 to 96 atoms): 10 to 40 s each on one H100.", "relaxations of a reference crystal or molecule in each functional, in our DFT code, 8 runs (1 to 8 atoms): 8 to 105 s each on 8 vCPUs (AMD EPYC, Intel Xeon).", "a search for forms and paths with the learned potential PET-OMat-S 1.0, which only proposes structures (95 atoms): 545 s on 8 vCPUs (Intel Xeon).", "a stretch of the search for the lowest path, which is many r²SCAN relaxations and elastic bands, in our DFT code (95 atoms): 246 s on one H100.", "a search for single sites' forms with the learned potential PET-OMat-S 1.0, which only proposes structures, 2 runs (95 to 96 atoms): 95 to 325 s each on 4 vCPUs (AMD EPYC).", "r²SCAN relaxations of one site, in our DFT code, 2 runs (95 to 96 atoms): 42 to 155 s each on 8 vCPUs (AMD EPYC)."]}